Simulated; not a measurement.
{"material": "NaHg", "space_group": "Cmcm (63)", "method": "Plane-wave PAW DFT in our DFT code, on a perfect, fully ordered crystal, which may really be disordered, or stable only at another pressure or temperature. The main method, r²SCAN, relaxed it at 0 K within its space group, and searched its primitive cell for a lower electronic or magnetic state. Its Fermi surface is in r²SCAN, PBEsol, LAK (the meta-GGA of Lebeda, Aschebrock and Kümmel), HSE06 and r²SCAN with spin–orbit coupling, all from that structure and any moments, with no further search. Spin–orbit coupling is left out unless it's named. The interpolated bands were cut into sheets at a row of energies, for a thermal mean at 295 K, and Chambers's formula was summed over the electrons' semiclassical orbits on them, without magnetic breakdown. Except in any section on phonons, the scattering isn't calculated. Every state is assumed to have either the same mean free path λ or the same relaxation time, whose size then cancels from the weak-field Hall coefficient. In r²SCAN, PBEsol, LAK, HSE06 and r²SCAN with spin–orbit coupling the sheets are the program's coarser ones, since the run with the usual ones failed. The Hall tensors for assumed scattering in r²SCAN, PBEsol, LAK, HSE06 and r²SCAN with spin–orbit coupling, at 295 K, and any bands' parts of them, come instead from further runs, in which our own code summed the weak-field limit of Chambers's formula over the sheets' triangles, with no orbits. Those sheets were cut at the usual accuracy, though in r²SCAN, PBEsol, LAK, HSE06 and r²SCAN with spin–orbit coupling without the program's optional refinement.", "definitions": "The Hall tensor R is that of E = (R B) × J, and is negative for electrons. Its mean is a third of its trace. The Hall density is 1/|eR|, from that mean, and counts the carriers only for a single round pocket. ρλ is the resistivity times an equal path, and its mean is that of the mean conductivity. The Hall mobility is the size of the mean R over the mean resistivity, so in an anisotropic metal it mixes directions. It's left out where the anisotropy is extreme, or puts it above the mobility for every choice of axes. The ballistic conductance is per area of the named plane. x lies along a, y in the plane of a and b, and z at right angles to both.", "tests": "Our tests, as shares of a Hall tensor's largest component (or of 0.5e-10 m³/C, if that is more), for assumed scattering: in the main method, finer meshes and sheets moved about 4,000 metals' tensors at 0 K by a median 0.3%, about one in 100 by over 10%, and the worst by 56%. Our own sum over the triangles stands in for the orbits where the usual sheets failed, where ρλ differs over tenfold between directions, or where the tensors at 0 and 295 K lie very far apart. In PBEsol, VASP with BoltzTraP2 repeated 131 cells of up to 8 atoms within a median 2.5% for equal paths and 5% for equal times, though a tenth were over about 20% off, and the worst 73%. The finer settings moved the mean transverse magnetoresistance at 100 T nm by a median 0.3% of itself and up to 20%, where it's over 0.001%. HSE06's k-mesh is twice as coarse as the others', and neither it nor the phonons' meshes were tested.", "lab_check": "Our Hall coefficients missed their lab check, which was fixed beforehand for equal paths. In 15 nonmagnetic compounds at room temperature, two of them silicides and none an aluminide, the main method's differed from the measured ones by a median 59%, with one sign wrong, and 5 of 14 elements' signs were wrong too. For equal times the compounds' differed by 57%, with no sign wrong. With the phonons' own scattering they differed by 39%, with no sign wrong, in the 14 that gave a value. Most of the measurements are of films or were read off figures, and three doubtful ones were left out. Other studies of three of our worst misses, which we looked for only afterwards, differ from those used by up to tenfold and lie nearer to ours, so these figures may overstate our errors up to twofold.", "series": ["The Hg–Na system: Hall coefficients"], "doubts": ["Some of these results are doubtful; see the notes after them."], "with_the_phonons'_scattering": "Its phonons weren't calculated, so its stability is unchecked too.", "Hall_coefficient_at_295_K_for_assumed_scattering_1e-10_m3_C": {"r²SCAN": {"equal_mean_free_paths": {"field along a": -3.8, "field along b": -2.87, "field along c": -3.9, "mean": -3.52}, "equal_relaxation_times": {"field along a": -2.06, "field along b": -2.63, "field along c": -2.2, "mean": -2.3}}, "PBEsol": {"equal_mean_free_paths": {"field along a": -4.84, "field along b": -3.2, "field along c": -4.42, "mean": -4.15}, "equal_relaxation_times": {"field along a": -2.27, "field along b": -2.59, "field along c": -2.12, "mean": -2.33}}, "LAK": {"equal_mean_free_paths": {"field along a": -4.75, "field along b": -3.25, "field along c": -4.71, "mean": -4.23}, "equal_relaxation_times": {"field along a": -2.08, "field along b": -2.7, "field along c": -2.46, "mean": -2.41}}, "HSE06": {"equal_mean_free_paths": {"field along a": -4.44, "field along b": -3.2, "field along c": -4.8, "mean": -4.15}, "equal_relaxation_times": {"field along a": -2.32, "field along b": -2.68, "field along c": -2.35, "mean": -2.45}}, "r²SCAN with spin–orbit coupling": {"equal_mean_free_paths": {"field along a": 0.041, "field along b": -0.738, "field along c": -6.3, "mean": -2.33}, "equal_relaxation_times": {"field along a": -0.482, "field along b": -3.17, "field along c": -3.16, "mean": -2.27}}}, "its_mean_for_equal_paths": {"sign": "All 5 methods with a value have it negative, though they share that assumption.", "range_across_methods_1e-10_m3_C": 1.9, "as_percent_of_their_mean_size": 52.0}, "from_that_mean": {"r²SCAN": {"sign": "as of electrons", "Hall_density_1e22_per_cm3": 1.77, "Hall_density_per_atom": 0.445, "Hall_mobility_for_each_nm_of_path_cm2_V_s": 1.96}, "PBEsol": {"sign": "as of electrons", "Hall_density_1e22_per_cm3": 1.5, "Hall_density_per_atom": 0.378, "Hall_mobility_for_each_nm_of_path_cm2_V_s": 2.36}, "LAK": {"sign": "as of electrons", "Hall_density_1e22_per_cm3": 1.47, "Hall_density_per_atom": 0.37, "Hall_mobility_for_each_nm_of_path_cm2_V_s": 2.34}, "HSE06": {"sign": "as of electrons", "Hall_density_1e22_per_cm3": 1.51, "Hall_density_per_atom": 0.378, "Hall_mobility_for_each_nm_of_path_cm2_V_s": 2.3}, "r²SCAN with spin–orbit coupling": {"sign": "as of electrons", "Hall_density_1e22_per_cm3": 2.68, "Hall_density_per_atom": 0.672, "Hall_mobility_for_each_nm_of_path_cm2_V_s": 1.13}}, "by_band_in_r²SCAN_for_equal_paths": {"about": "The bands near the Fermi level, upwards in energy, but for those with next to no part. Two that a screw axis sticks together on a face of the zone count as one.", "bands": [{"percent_of_the_conductivity": 48.8, "part_of_the_mean_Hall_coefficient_1e-10_m3_C": 3.21}, {"percent_of_the_conductivity": 51.2, "part_of_the_mean_Hall_coefficient_1e-10_m3_C": -6.74}]}, "magnetoresistance": {"about": "The rise of the resistivity in a field, in % and to no finer than 0.001, for equal paths. It depends only on the field times the path. A mean is over fields and currents along x, y and z. These values have no lab check.", "transverse_mean": {"r²SCAN": {"100 T nm": 3.2, "1000 T nm": 69.0}, "PBEsol": {"100 T nm": 3.5, "1000 T nm": 70.0}, "LAK": {"100 T nm": 3.4, "1000 T nm": 69.0}, "HSE06": {"100 T nm": 3.3, "1000 T nm": 69.0}, "r²SCAN with spin–orbit coupling": {"100 T nm": 2.6, "1000 T nm": 65.0}}, "longitudinal_mean": {"r²SCAN": {"100 T nm": 1.5, "1000 T nm": 24.0}, "PBEsol": {"100 T nm": 1.7, "1000 T nm": 25.0}, "LAK": {"100 T nm": 1.5, "1000 T nm": 23.0}, "HSE06": {"100 T nm": 1.5, "1000 T nm": 24.0}, "r²SCAN with spin–orbit coupling": {"100 T nm": 1.1, "1000 T nm": 19.0}}, "in_r²SCAN_at_100_T_nm": {"field along x": {"current along x": 1.2, "current along y": 3.5, "current along z": 2.1}, "field along y": {"current along x": 3.8, "current along y": 2.4, "current along z": 3.3}, "field along z": {"current along x": 2.1, "current along y": 4.6, "current along z": 1.0}}}, "Fermi_surface": {"r²SCAN": {"rho_lambda_1e-16_ohm_m2": {"along a": 15.4, "along b": 32.6, "along c": 14.0, "mean": 18.0}, "mean_speed_1e5_m_s": 8.82, "ballistic_conductance_1e15_S_m2": {"(001)": 0.472, "(100)": 0.441, "(010)": 0.275, "(110)": 0.411, "(101)": 0.487, "(011)": 0.444, "(111)": 0.467}}, "PBEsol": {"rho_lambda_1e-16_ohm_m2": {"along a": 15.3, "along b": 31.6, "along c": 13.6, "mean": 17.6}, "mean_speed_1e5_m_s": 8.73, "ballistic_conductance_1e15_S_m2": {"(001)": 0.485, "(100)": 0.449, "(010)": 0.284, "(110)": 0.416, "(101)": 0.497, "(011)": 0.458, "(111)": 0.478}}, "LAK": {"rho_lambda_1e-16_ohm_m2": {"along a": 15.9, "along b": 33.0, "along c": 13.7, "mean": 18.1}, "mean_speed_1e5_m_s": 8.93, "ballistic_conductance_1e15_S_m2": {"(001)": 0.477, "(100)": 0.433, "(010)": 0.274, "(110)": 0.405, "(101)": 0.486, "(011)": 0.449, "(111)": 0.467}}, "HSE06": {"rho_lambda_1e-16_ohm_m2": {"along a": 15.5, "along b": 32.6, "along c": 14.1, "mean": 18.0}, "mean_speed_1e5_m_s": 9.82, "ballistic_conductance_1e15_S_m2": {"(001)": 0.471, "(100)": 0.441, "(010)": 0.276, "(110)": 0.41, "(101)": 0.485, "(011)": 0.444, "(111)": 0.466}}, "r²SCAN with spin–orbit coupling": {"rho_lambda_1e-16_ohm_m2": {"along a": 16.5, "along b": 38.1, "along c": 17.3, "mean": 20.7}, "mean_speed_1e5_m_s": 7.94, "ballistic_conductance_1e15_S_m2": {"(001)": 0.385, "(100)": 0.394, "(010)": 0.229, "(110)": 0.372, "(101)": 0.422, "(011)": 0.365, "(111)": 0.404}}}, "at_0_K": {"Hall_coefficient_1e-10_m3_C": {"r²SCAN": {"equal_mean_free_paths": {"field along a": -3.7, "field along b": -2.89, "field along c": -3.71, "mean": -3.43}, "equal_relaxation_times": {"field along a": -2.22, "field along b": -2.69, "field along c": -2.26, "mean": -2.39}}}, "largest_change_of_a_component_with_finer_meshes_and_sheets_in_r²SCAN": {"equal_mean_free_paths": {"1e-10_m3_C": 0.005, "percent_of_the_largest_component": 0.1}, "equal_relaxation_times": {"1e-10_m3_C": 0.007, "percent_of_the_largest_component": 0.3}}}, "copper_calculated_likewise": {"Hall_coefficient_at_295_K_1e-10_m3_C": {"with_the_phonons'_scattering": {"r²SCAN": -0.399, "PBEsol": -0.389, "RPBE": -0.477}, "equal_mean_free_paths": {"r²SCAN": -0.357, "PBEsol": -0.358, "LAK": -0.35, "HSE06": -0.375}, "equal_relaxation_times": {"r²SCAN": -0.452, "PBEsol": -0.453, "LAK": -0.444, "HSE06": -0.472}}, "transverse_magnetoresistance_at_100_T_nm_percent": {"r²SCAN": 0.027, "PBEsol": 0.027, "LAK": 0.027, "HSE06": 0.028}}, "structure_in_r²SCAN": {"conventional_cell": {"lengths_A": [7.1769, 10.7581, 5.203], "angles_deg": [90.0, 90.0, 90.0]}, "primitive_vectors_A": [[3.5884, -5.379, 0.0], [3.5884, 5.379, 0.0], [0.0, 0.0, 5.203]], "fractional_sites": [["Na", 0.8741, 0.1259, 0.25], ["Na", 0.1259, 0.8741, 0.75], ["Na", 0.3189, 0.6811, 0.25], ["Na", 0.6811, 0.3189, 0.75], ["Hg", 0.7983, 0.6212, 0.25], ["Hg", 0.2017, 0.3788, 0.75], ["Hg", 0.3788, 0.2017, 0.25], ["Hg", 0.6212, 0.7983, 0.75]]}, "notes_on_the_results": {"doubts": ["In r²SCAN its ρλ differs 2.3-fold between directions, so a polycrystal's Hall coefficient can lie far from this mean."]}, "run_times": ["r²SCAN relaxation of the crystal, with a search for lower electronic states, in our DFT code (8 atoms): 90 s on 32 vCPUs (Intel Xeon).", "r²SCAN Fermi sheets at 295 K, with their orbits in a magnetic field, in our DFT code, in which at least one calculation stopped for want of memory: 27 s on 16 vCPUs (AMD EPYC).", "r²SCAN Fermi sheets at 295 K, with their orbits in a magnetic field, in our DFT code (8 atoms): 54 s on 16 vCPUs (AMD EPYC).", "r²SCAN Fermi sheets at 0 K, with their orbits in a magnetic field, in our DFT code, 2 runs (8 atoms): 32 to 71 s each on 16 vCPUs (AMD EPYC).", "PBEsol Fermi sheets at 295 K, with their orbits in a magnetic field, in our DFT code, in which at least one calculation stopped for want of memory: 27 s on 16 vCPUs (AMD EPYC).", "PBEsol Fermi sheets at 295 K, with their orbits in a magnetic field, in our DFT code (8 atoms): 36 s on 16 vCPUs (AMD EPYC).", "LAK Fermi sheets at 295 K, with their orbits in a magnetic field, in our DFT code, in which at least one calculation stopped for want of memory: 46 s on 16 vCPUs (AMD EPYC).", "LAK Fermi sheets at 295 K, with their orbits in a magnetic field, in our DFT code (8 atoms): 53 s on 16 vCPUs (AMD EPYC 9755).", "HSE06 Fermi sheets at 295 K, with their orbits in a magnetic field, in our DFT code, in which at least one calculation stopped for want of memory: 64 s on 16 vCPUs (AMD EPYC).", "HSE06 Fermi sheets at 295 K, with their orbits in a magnetic field, in our DFT code (8 atoms): 37 s on 16 vCPUs (AMD EPYC).", "r²SCAN with spin–orbit coupling Fermi sheets at 295 K, with their orbits in a magnetic field, in our DFT code, in which at least one calculation stopped for want of memory: 153 s on 16 vCPUs (Intel Xeon).", "r²SCAN with spin–orbit coupling Fermi sheets at 295 K, with their orbits in a magnetic field, in our DFT code (8 atoms): 67 s on 16 vCPUs (Intel Xeon).", "r²SCAN Fermi sheets at 295 K, for the sum over their triangles, in our DFT code (8 atoms): 18 s on 16 vCPUs (AMD EPYC).", "PBEsol Fermi sheets at 295 K, for the sum over their triangles, in our DFT code (8 atoms): 32 s on 16 vCPUs (Intel Xeon).", "LAK Fermi sheets at 295 K, for the sum over their triangles, in our DFT code (8 atoms): 97 s on 16 vCPUs (Intel Xeon).", "HSE06 Fermi sheets at 295 K, for the sum over their triangles, in our DFT code (8 atoms): 79 s on 16 vCPUs (Intel Xeon).", "r²SCAN with spin–orbit coupling Fermi sheets at 295 K, for the sum over their triangles, in our DFT code (8 atoms): 69 s on 16 vCPUs (AMD EPYC)."]}